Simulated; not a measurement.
{"formula": "Ti2NbBi", "space_group": "P4/mmm", "property": "relaxed structure and formation energy", "method": {"name": "r²SCAN", "program": "dft", "known_error": "On compounds other than oxides and halides in our tests, it missed measured formation enthalpies by 0.06 eV per atom and volumes by 1.6% on average. Its competing phases and elements may have used any of our builds. Put on one zero, their energies agreed within 0.13 meV per atom in nine of ten, but about one magnetic run in fifty ended in another state."}, "notes": ["A learned potential took the relaxation's first steps, and DFT finished it. No distortion of lower symmetry was looked for, except any that an order of spins or orbitals brings, so the crystal may be unstable against one.", "The values with spin–orbit coupling rest on a further run, with no atom moved. All the others leave it out. In our tests on four compounds of Pb, formation energies lay 0.12 eV per atom below measured enthalpies on average without the coupling, and 0.03 below with it.", "The hull is built from a list of measured and predicted phases of these elements, in the same method. Most of those were relaxed by a learned potential and then loosely by DFT, which in a few left the potential's cell as it was.", "In our tests the cohesive energies of 22 transition metals missed by 0.4 eV per atom on average, and a compound carries its elements' errors in proportion.", "Without spin–orbit coupling, which lowers free atoms of Tl, Pb, Bi and Po, the cohesive energy is too high.", "The states at the Fermi level are averaged over about 0.1 eV.", "The formation energy is relative to ω-Ti (lower in r²SCAN than its usual form), bcc Nb and rhombohedral Bi."], "values": {"formation_energy_eV_per_atom": -0.131, "energy_above_hull_meV_per_atom": 55, "cohesive_energy_eV_per_atom": 4.65, "band_gap_eV": 0.0, "states_at_fermi_level_per_eV_per_atom": 0.7, "unenhanced_sommerfeld_coefficient_mJ_per_K2_per_mol_of_atoms": 1.65, "density_g_per_cm3": 8.86, "volume_Å3_per_atom": 18.63, "magnetic_order": "none", "formation_energy_with_spin_orbit_eV_per_atom": -0.098, "band_gap_with_spin_orbit_eV": 0.0, "states_at_fermi_level_with_spin_orbit_per_eV_per_atom": 0.73, "dimensions_of_bonding": 3, "is_polar": false, "nearest_neighbours_Å": {"Ti–Bi": 2.91, "Ti–Nb": 2.91}, "neighbours": {"Ti": "4 Nb at 2.91 Å, 4 Bi at 2.91 Å and 4 Ti at 3.16 Å [cuboctahedron]", "Nb": "8 Ti at 2.91 Å and 4 Bi at 3.16 Å [cuboctahedron]", "Bi": "8 Ti at 2.91 Å and 4 Nb at 3.16 Å [cuboctahedron]"}, "shortest_distances_of_other_pairs_Å": {"Nb–Nb": 3.74, "Bi–Bi": 3.74}, "lowest_mixture_of_other_formulas": [{"formula": "Ti2Bi", "space_group": "I4/mmm", "share_of_atoms": 0.75, "formation_energy_eV_per_atom": -0.248, "structure_is_from": "the Materials Project"}, {"formula": "Nb", "share_of_atoms": 0.25}], "energy_above_that_mixture_meV_per_atom": 55}, "structure": {"cell": {"a": 4.462, "c": 3.743}, "sites": [["Ti", "2e", 0, 0.5, 0.5], ["Nb", "1a", 0, 0, 0], ["Bi", "1c", 0.5, 0.5, 0]], "relaxed_in": "r²SCAN", "before_relaxation": {"source": "a calculated one from the Alexandria database", "space_group": "P4/mmm", "cell": {"a": 4.504, "c": 3.715}, "sites": [["Ti", "2e", 0, 0.5, 0.5], ["Nb", "1a", 0, 0, 0], ["Bi", "1c", 0.5, 0.5, 0]]}}, "notes_on_the_results": {"notes": ["Another structure of this formula, one from OQMD in space group P4/mmm too but with its atoms arranged differently, lies 36 meV per atom below the crystal. That structure has a formation energy of −0.167 eV per atom and 19.0 Å³ per atom, and is listed with 4 atoms in its primitive cell. On its own mesh of k-points, that structure's gap is zero in r²SCAN.", "No lower state came from starting with parallel or opposed spins."]}, "run_times": {"relaxation_and_ground_state": ["The learned potential PET-MAD, first guess at the structure, which DFT may not use (4 atoms): 11 s on 4 vCPUs (Intel Xeon).", "r²SCAN single point, 10 runs: from 6 s (4 atoms, 432 k-points, light settings) to 23 s (8 atoms, 216 k-points, spin-polarised, light settings) on 4 vCPUs (Intel Xeon), summing to 2.4 min.", "r²SCAN relaxation (4 atoms, 490 k-points, 5 steps): 11 s on 4 vCPUs (Intel Xeon).", "r²SCAN relaxation (4 atoms, 2,816 k-points, 5 steps): 10 s on 16 vCPUs (AMD EPYC).", "r²SCAN single point with band energies (4 atoms, 588 k-points, bands at 270 k-points): 12 s on 4 vCPUs (Intel Xeon).", "r²SCAN single point with density of states (4 atoms, 2,000 k-points): 26 s on 4 vCPUs (Intel Xeon).", "r²SCAN+SOC single point with density of states (4 atoms, 2,000 k-points): 11 s on 16 vCPUs (AMD EPYC).", "Together these used 19 vCPU-minutes."]}}